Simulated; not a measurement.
{"property": "capture of carriers at a defect's level", "host": "bixbyite In₂O₃", "formula": "In2O3", "space_group": "Ia-3", "defect": "an interstitial F next to an interstitial F", "symbol": "F_i–F_i", "level": "(0/-1)", "series": ["Capture at the levels of F_i–F_i in bixbyite In₂O₃", "Capture at the (0/-1) level of F_i in bixbyite In₂O₃, alone and with a neighbouring defect"], "method": "Every value is calculated by DFT, and not measured, in our plane-wave PAW DFT code. Each is under its method's name: the screened hybrid HSE06; DD-r²SCAN, which is r²SCAN with a share of 1/ε∞ = 0.232 of unscreened exact exchange; the middle-range hybrid HISS; or plain r²SCAN, whose gap is too narrow. The cell has 160 sites, on r²SCAN's lattice, with one mean-value k-point and smooth cutoffs centred on 510 eV (HSE06 and HISS) and 570 eV (DD-r²SCAN and r²SCAN). Each charge's start came from a search of many sites, shapes and spins in r²SCAN and HSE06, on an earlier build. HSE06 relaxed those starts. To find two states that a downhill path joins, one charge's structure is then given the other charge and relaxed. Each method relaxed both states at those spins, and followed each along the line through the minima, with closed shells kept unpolarised. Lower electronic states were searched for at both minima's structures, and not at the other points. The points take a looser SCF tolerance than the default, which moved a test's energy by under 0.2 meV. Where the carrier leaves its orbital on the defect, the difference of the two curves is extended as a straight line. Levels have Kumagai and Oba's correction (Phys. Rev. B 89, 195205), and count from that method's own band edges. The ions beyond the cell are added, as a second vibration that a point charge displaces, to the relaxation energies, Huang–Rhys factors, light, barriers and cross-sections. Cross-sections follow Alkauskas, Yan and Van de Walle (Phys. Rev. B 90, 075202), on each method's anharmonic curves. All take HSE06's electron–phonon coupling with the bands within 26 meV of the edge, uncorrected for the cell's charge, and a point charge's Sommerfeld factor at HSE06's harmonic mean mass. That analysis is by our own code. There is no spin–orbit coupling, dispersion term, vibrational entropy or narrowing of the gap by vibrations.", "lab_check": {"result": "This kind missed most of the marks that were set before it was compared with measurements. Only its levels passed. The figures are HSE06's, mostly for Si, Ge and GaN, and no gate oxide or silicon nitride was checked.", "levels": "Passed in HSE06 and DD-r²SCAN, and missed in the other two. 55 of 57 were found, and missed by 0.13 eV on average (10% of the gap), and by up to 0.67. DD-r²SCAN's missed by 0.13, HISS's by 0.18 and r²SCAN's by 0.28. Differences within a host missed by 0.14 eV, which is 90% of their mean size, though those over 0.2 eV had the right sign in 93% of pairs. The only three in oxides (Ga₂O₃ and ZnO) were all about 0.4 eV too shallow (34 to 71% of their depth). HSE06's gaps of GaN and AlN are 8% too narrow, and the other hybrids' 5 to 16% too wide. Oxides' gaps may be further off.", "relaxation_energies": "Missed. 20 were too large by 0.17 eV on average (53% of the measured mean), as an offset and not a factor, and the other hybrids' were larger still. In GaN about 0.07 eV of that comes from how the measured ones are defined. Changes within a host were good to 28%, and those over 0.1 eV had the right sign in 96% of pairs. Ten phonon energies were 37% too low, largely as they leave out the ions beyond the cell.", "light": "Missed. All 16 energies were too low, by 0.45 eV on average (17%; DD-r²SCAN's missed by 12% and HISS's by 11%) and by up to 1.3 in ZnO, though changes over 0.2 eV within a host all had the right sign. Ten widths in GaN were within 11% on average, but their order was unreliable.", "cross_sections": "Missed badly. 30 of 44 got a value. The 16 that release under three times their relaxation energy were off by a median factor of 10, and by up to 10⁵. The other 14 were off by a median factor of about 6,000, and by up to 10¹⁰ or more, nearly all too low, as were all 7 at attractive centres.", "barriers": "Missed. The cross-sections' own had a value for only 11, which missed by 0.02 eV on average, or as much as their size. Of the 16 classical barriers on the curves, 8 were under 0.1 eV, and the rest were 0.12 to 2.3 eV. So a high barrier or a small cross-section here doesn't show that the real capture is slow."}, "known_error": "A random sample, of 69 levels of 25 defects, was repeated in HSE06 in a cell about twice as large, at one k-point. In gaps over 2 eV the levels moved by 0.3% of the gap on average, the relaxation energies by 1.5% of their mean and the barriers by 5% of theirs. In narrower gaps those were 1.3%, 7% and 27%, the last mostly in a few cases. Cross-sections typically moved under twofold, but at worst by over 10⁵ (in Ge). By the later, fuller set of those repeats, about one in nine distances between the minima, and one in seven Huang–Rhys factors, moved by 10% or more. Searching 26 crossings in all coordinates changed their barriers by about 20% of their mean, and lowered 5 by over 0.1 eV. In a small cell, VASP's HSE06 repeated 172 sums of the two relaxation energies to 0.3% of their mean in the wider gaps, and to 0.5% in the narrower. In one more it ended in another electronic state, and was 55% higher. A barrier that rests on an extended curve is rough. Searching 61 defects again, with three times the random moves, found a lower state at 7 of their 183 stable charges (4%).", "definitions": "Q is the mass-weighted distance along the straight line from the higher charge's minimum (x = 0) to the lower's (x = 1). A charge's relaxation energy is its energy at the other's structure above its own minimum. Its phonon energy is from the cell's curvature along Q about that minimum, and its Huang–Rhys factor counts the phonons in its relaxation. A barrier on the curves is the least classical energy at which the two states meet, with the carrier at its band's edge. Tunnelling or a crossing off the line can make a real activation energy far lower, and a repulsive centre's field adds to it. Marcus's is (released − λ)²/4λ, for the mean relaxation energy λ, where the two are within twofold. A capture is inverted if it releases more than the final charge's relaxation energy. Light's energies are vertical ones, between the level and that band's edge. They're given where they lie in the gap and both charges keep the carrier on the defect, and don't show that it glows. A width is at half height, for a Gaussian. It takes one vibration along the line for all those in the cell, and so is narrower than they would give wherever soft and stiff ones both take part. A cross-section is for direct capture by many phonons alone, into one final structure, and is the coefficient over √(3kT/m), with the density-of-states mass. It leaves out capture through excited or hydrogen-like states, other vibrations, Auger capture and light, so a real one can be far larger. The carrier is taken to be in its band, though many oxides trap holes by themselves. A host's atom between the sites, with an empty site beside it, has sometimes just swung aside by about 1 Å, with its bonds whole. A small v is a vacancy.", "notes_with_values_in_HSE06_unless_they_name_another_method": ["In this host HSE06 traps a hole with no defect, about 0.12 eV from its band's edge. So a defect binds one only by as much as its level is deeper than that.", "Some of these results are doubtful; see the notes after them."], "band_gap_eV": {"HSE06": 2.6, "DD-r²SCAN": 3.52, "HISS": 3.55, "r²SCAN": 1.67}, "level_above_valence_band_eV": {"HSE06": 0.92, "DD-r²SCAN": 1.48, "HISS": 1.46, "r²SCAN": 0.23}, "distance_between_the_minima_u½Å": {"HSE06": 5.38, "DD-r²SCAN": 5.26, "HISS": 5.14, "r²SCAN": 5.37}, "longest_move_of_an_atom_Å": {"HSE06": 0.66, "DD-r²SCAN": 0.63, "HISS": 0.6, "r²SCAN": 0.67}, "part_of_each_relaxation_energy_from_ions_beyond_the_cell_eV": 0.22, "states": [{"charge": 0, "net_spin_μB": 2, "structure_in_HSE06": "One F lies between the sites, with 3 In at 2.11 to 2.71 Å and 4 O at 2.27 to 2.69 Å. One F lies between the sites, with 3 In at 2.12 to 2.63 Å and 5 O at 2.29 to 2.74 Å. Those two atoms are 4.61 Å apart. Of the host's other atoms, these have drawn apart: In–O from 2.21 to 3.18 Å and In–O from 2.21 to 3.28 Å.", "relaxation_is_a_rough_one_from_an_extended_curve_in": "HSE06, DD-r²SCAN, HISS and r²SCAN", "relaxation_energy_eV": {"HSE06": 1.39, "DD-r²SCAN": 1.51, "HISS": 1.68, "r²SCAN": 0.99}, "phonon_energy_meV": {"HSE06": 22, "DD-r²SCAN": 23, "HISS": 23, "r²SCAN": 19}, "Huang_Rhys_factor": {"HSE06": 57.0, "DD-r²SCAN": 60.0, "HISS": 65.0, "r²SCAN": 44.0}}, {"charge": -1, "net_spin_μB": 1, "structure_in_HSE06": "One F lies between the sites, with 4 In at 2.19 to 2.55 Å and 6 O at 2.45 to 2.63 Å. One F lies between the sites, with 3 In at 2.13 to 2.58 Å and 4 O at 2.31 to 2.71 Å. Those two atoms are 5.29 Å apart. Of the host's other atoms, these have drawn apart: In–O from 2.21 to 3.20 Å.", "relaxation_energy_eV": {"HSE06": 1.56, "DD-r²SCAN": 1.63, "HISS": 1.67, "r²SCAN": 1.24}, "phonon_energy_meV": {"HSE06": 24, "DD-r²SCAN": 25, "HISS": 25, "r²SCAN": 23}, "Huang_Rhys_factor": {"HSE06": 58.0, "DD-r²SCAN": 60.0, "HISS": 62.0, "r²SCAN": 46.0}}], "electron_capture": {"reaction": "F_i–F_i(0) + e⁻ → F_i–F_i(-1)", "centre": "neutral", "energy_released_eV": {"HSE06": 1.69, "DD-r²SCAN": 2.04, "HISS": 2.09, "r²SCAN": 1.44}, "barrier_rests_on_an_extended_curve_in": "HSE06, DD-r²SCAN and r²SCAN", "barrier_on_the_curves_eV": {"HSE06": 0.0, "DD-r²SCAN": 0.04, "HISS": 0.03, "r²SCAN": 0.02}, "Marcus's_barrier_eV": {"HSE06": 0.01, "DD-r²SCAN": 0.04, "HISS": 0.03, "r²SCAN": 0.02}, "emitted_light_eV": {"HSE06": 0.13, "DD-r²SCAN": 0.41, "HISS": 0.42, "r²SCAN": 0.21}, "no_cross_section": "No usable electron–phonon coupling was obtained."}, "hole_capture": {"reaction": "F_i–F_i(-1) + h⁺ → F_i–F_i(0)", "centre": "attractive", "energy_released_eV": {"HSE06": 0.92, "DD-r²SCAN": 1.48, "HISS": 1.46, "r²SCAN": 0.23}, "barrier_rests_on_an_extended_curve_in": "HSE06, DD-r²SCAN, HISS and r²SCAN", "barrier_on_the_curves_eV": {"HSE06": 0.06, "DD-r²SCAN": 0.0, "HISS": 0.01}, "Marcus's_barrier_eV": {"HSE06": 0.05, "DD-r²SCAN": 0.0, "HISS": 0.01, "r²SCAN": 0.18}, "absorbed_light_that_frees_the_carrier_eV": {"HSE06": 2.47, "DD-r²SCAN": 3.11, "HISS": 3.13, "r²SCAN": 1.46}, "doubts_on_the_cross_section": "The coupling along the line is very weak, as it is where symmetry forbids it, so other vibrations, or a band just past the edge, may carry the capture. An attractive centre often captures much faster through its hydrogen-like states. A value over 8.5e-15 cm² passes what s-wave scattering allows at 300 K, so it only shows that the capture is very fast.", "direct_multiphonon_cross_section_at_300_K_cm²": {"HSE06": 7.3e-15, "DD-r²SCAN": 5.9e-14, "HISS": 3.4e-14, "r²SCAN": 4.5e-17}, "its_range_among_the_hybrids_in_decades": 0.9, "in_HSE06": {"coupling_eV_per_u½Å": 0.0032, "coupling_taken_at": "F_i–F_i(0)", "Sommerfeld_factor_at_300_K": 33.0, "coefficient_at_300_K_cm³_per_s": 3.8e-08, "cross_section_cm²": {"150 K": 6.1e-15, "450 K": 7.1e-15}, "its_activation_energy_near_300_K_eV": 0.0}}, "agreement_between_methods": {"the_level_lies": {"in the gap's lower half": "HSE06, DD-r²SCAN, HISS and r²SCAN"}, "the_lower_barrier_on_the_curves_is": {"the electron's": "HSE06 and r²SCAN", "neither, within 0.05 eV or both too high": "DD-r²SCAN and HISS"}, "the_electron's_capture_is": {"inverted": "HSE06, DD-r²SCAN, HISS and r²SCAN"}, "the_hole's_capture_is": {"not inverted": "HSE06, DD-r²SCAN, HISS and r²SCAN"}, "range_of_λ_among_the_hybrids_as_percent_of_its_mean": 13}, "atoms_in_HSE06": {"orbital_that_takes_the_carrier": "By Löwdin's projections at x = 0.5 and one k-point, which can make like atoms differ, it has 71% on O1 (mostly p), 8% on O10 (mostly p) and 5% on F1 (mostly p), and 3% on the half of the atoms that is furthest from the defect.", "bonds_and_near_distances_that_change_most_Å_from_0_to_-1": ["In1–O1 3.181 → 2.417", "In6–F1 2.707 → 2.263", "In1–O9 2.133 → 2.247", "In2–O1 2.217 → 2.120", "In3–O6 2.256 → 2.342", "In3–O8 2.167 → 2.243"], "columns": "atom | place at x = 0, in Å from the defect's middle | move to x = 1, in Å | moments at x = 0 and 1, in μB | Bader charges likewise", "nearest_atoms": ["F1 | -0.68 -2.20 0.00 | -0.07 -0.66 0.08 | 0.07 0.00 | -0.78 -0.81", "F2 | 0.68 2.20 0.00 | 0.03 0.03 -0.01 | 0.06 0.06 | -0.79 -0.79", "In1 | 0.46 -1.70 1.71 | -0.17 0.10 -0.17 | 0.00 0.00 | 2.01 2.02", "In2 | 0.10 0.52 -1.16 | -0.04 0.01 0.05 | 0.01 0.00 | 2.01 2.00", "In3 | -2.28 -1.97 -1.40 | 0.08 0.04 0.12 | 0.00 0.00 | 2.03 2.02", "In4 | 0.41 3.64 1.60 | -0.01 -0.01 0.00 | 0.01 0.01 | 2.03 2.03", "O1 | -1.70 -0.18 -0.07 | 0.37 -0.27 0.23 | 0.81 0.01 | -0.78 -1.31", "O2 | -1.25 2.30 1.24 | 0.00 -0.01 -0.02 | 0.82 0.82 | -0.76 -0.77", "O3 | 1.55 1.53 -2.25 | -0.02 -0.01 0.00 | 0.00 0.00 | -1.30 -1.30", "O4 | 1.57 -3.17 0.68 | 0.03 0.06 0.03 | 0.00 0.00 | -1.30 -1.31", "O5 | 1.97 4.43 0.24 | 0.00 0.01 0.00 | 0.00 0.00 | -1.30 -1.30", "O6 | -0.90 -3.56 -2.20 | 0.03 -0.02 -0.06 | 0.00 0.00 | -1.30 -1.30", "In5 | 2.77 3.14 -1.28 | -0.01 -0.01 0.01 | 0.00 0.00 | 2.00 2.00", "O7 | -3.24 -2.99 0.22 | -0.05 0.01 0.02 | 0.00 0.00 | -1.31 -1.31", "In6 | 0.62 -4.39 -0.93 | -0.01 0.01 0.02 | 0.00 0.00 | 2.00 2.02", "O8 | -3.69 -3.13 -2.56 | 0.05 0.03 0.04 | 0.00 0.00 | -1.31 -1.32", "O9 | 1.91 -0.76 2.96 | -0.06 -0.01 -0.04 | 0.00 0.00 | -1.31 -1.31", "O10 | -3.61 1.61 0.16 | -0.03 0.02 0.00 | 0.07 0.00 | -1.28 -1.31", "O11 | -3.31 2.10 2.99 | 0.04 -0.03 -0.04 | 0.04 0.04 | -1.30 -1.30"]}, "curves_in_HSE06": {"columns": "x | Q in u½Å | the cell's energy in eV above its own minimum, of F_i–F_i(0) | of F_i–F_i(-1). Brackets mark a point that the curve leaves out, as one charge's electrons are changing their state there or before it, and a dash one that wasn't obtained.", "points": ["-1.13 | -6.10 | 2.598 | –", "-0.85 | -4.58 | 1.411 | –", "-0.58 | -3.11 | 0.621 | –", "-0.31 | -1.65 | 0.164 | (1.786)", "0.00 | 0.00 | 0.000 | 1.333", "0.17 | 0.90 | 0.043 | 0.960", "0.33 | 1.79 | 0.162 | 0.642", "0.50 | 2.69 | 0.343 | 0.382", "0.67 | 3.59 | 0.563 | 0.182", "0.83 | 4.48 | (0.737) | 0.050", "1.00 | 5.38 | (0.706) | 0.000", "1.29 | 6.93 | (0.892) | 0.201", "1.48 | 7.95 | (1.339) | 0.663", "1.65 | 8.88 | (2.109) | 1.474", "1.80 | 9.69 | – | 2.687"]}, "host_crystal": {"primitive_cell_Å": ["5.0785 5.0785 5.0785", "5.0785 -5.0785 -5.0785", "-5.0785 5.0785 -5.0785"], "supercell_matrix": [[-1, 1, 0], [-1, -1, -2], [-1, -2, -1]], "nearest_image_Å": 14.4, "means_over_directions_in_r²SCAN": {"optical_permittivity": 4.31, "static_permittivity": 10.5, "mean_longitudinal_optical_phonon_meV": 70}, "masses_of_one_band_and_valley_in_HSE06": {"electron": {"density_of_states": 0.22, "harmonic_mean": 0.22}, "hole": {"density_of_states": 5.0, "harmonic_mean": 4.4}}}, "notes_on_the_results": {"notes_with_values_in_HSE06_unless_they_name_another_method": ["The search for starts, in HSE06 or r²SCAN, met a state well under its own lowest F_i–F_i(0), at this charge or another, in which the host had rearranged further or another defect had formed. That state wasn't taken as a start.", "In HSE06, DD-r²SCAN, HISS and r²SCAN an atom moves by over 0.6 Å, so one straight vibration describes the change only roughly."]}, "run_times": ["HSE06 relaxation and search for lower electronic states in our DFT code, 3 runs (162 atoms): 32 to 41 s each on one H100.", "HSE06 in our DFT code: both charges' relaxations, the points of both curves, and the searches for lower electronic states (162 atoms): 399 s on one H100.", "HSE06 relaxation of the perfect supercell, and band edges in the primitive cell, in our DFT code (160 atoms): 18 s on one H200.", "HSE06 electron–phonon couplings with the band edges in our DFT code (162 atoms): 171 s on one H100.", "DD-r²SCAN in our DFT code: both charges' relaxations, the points of both curves, and the searches for lower electronic states (162 atoms): 487 s on one H100.", "DD-r²SCAN relaxation of the perfect supercell, and band edges in the primitive cell, in our DFT code (160 atoms): 16 s on one H100.", "HISS in our DFT code: both charges' relaxations, the points of both curves, and the searches for lower electronic states (162 atoms): 435 s on one H100.", "HISS relaxation of the perfect supercell, and band edges in the primitive cell, in our DFT code (160 atoms): 38 s on one H200.", "r²SCAN in our DFT code: both charges' relaxations, the points of both curves, and the searches for lower electronic states (162 atoms): 2,194 s on 32 vCPUs (Intel Xeon 6975P-C).", "r²SCAN relaxation of the perfect supercell, and band edges in the primitive cell, in our DFT code (160 atoms): 84 s on 32 vCPUs (Intel Xeon)."]}